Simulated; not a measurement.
{"formula": "GaMo4Se8", "space_group": "Imm2", "property": "effective masses", "method": {"name": "r²SCAN without spin–orbit coupling or phonons, as the bare bands' conductivity masses, averaged over each edge's carriers at 300 K", "program": "The DFT code and BoltzTraP2 26.3.1", "known_error": "We have no test on magnets or on bands as narrow as its electrons' and holes', whose masses depend strongly on the functional, and whose real carriers often hop as small polarons."}, "notes": ["A carrier's mass is the harmonic mean over directions.", "The distance to the next band is the least at one k-point, among the states within 0.1 eV of the edge.", "A density-of-states mass is that of one band with both spins which would hold as many carriers.", "The moments are held in their order, which a real crystal may have lost at 300 K. Another order, even of nearly the same energy, can halve or double a heavy mass.", "Coordinates of k are in the reciprocal axes of the conventional cell.", "The remaining notes are on the crystal's structure and ground state.", "r²SCAN can choose the wrong magnetic order, or give one to a crystal that really has none."], "caution": "Some of these results are doubtful; see the notes after them.", "structure": {"cell": {"a": 7.187, "b": 7.306, "c": 10.259}, "sites": [["Ga", "2a", 0, 0, 0], ["Mo", "4c", 0.192, 0, 0.4008], ["Mo", "4d", 0, 0.2016, 0.6029], ["Se", "4c", 0.2682, 0, 0.636], ["Se", "4c", 0.2717, 0, 0.1389], ["Se", "4d", 0, 0.2724, 0.8663], ["Se", "4d", 0, 0.2754, 0.3685]], "relaxed_in": "r²SCAN", "starting_structure": "a measured one from the Crystallography Open Database"}, "values": {"electron_mass_mₑ": 9.1, "electron_masses_by_direction_mₑ": {"along c": 7.1, "along a": 9.6, "along b": 12}, "electron_density_of_states_mass_mₑ": 6.0, "effective_density_of_conduction_states_at_300_K_per_cm3": 3.7e+20, "conduction_bottom_at": "Γ", "distance_to_the_next_conduction_band_of_its_spin_eV": 0.89, "distance_to_the_conduction_bottom_of_the_other_spin_eV": 0.79, "hole_mass_mₑ": 4.6, "hole_masses_by_direction_mₑ": {"along a": 2.8, "along b": 5.2, "along c": 10}, "hole_density_of_states_mass_mₑ": 4.2, "effective_density_of_valence_states_at_300_K_per_cm3": 2.2e+20, "valence_top_at": "zone-boundary point k = (0.5, 0.5, 0)", "distance_to_the_next_valence_band_of_its_spin_eV": 0.08, "distance_to_the_valence_top_of_the_other_spin_eV": 0.14}, "ground_state": {"method": "r²SCAN", "program": "dft", "energy_above_hull_meV_per_atom": 15, "magnetic_order": "ferromagnetic", "kind_of_order_is_decided_in_this_method": false}, "notes_on_the_results": {"notes": ["HSE06 puts the conduction bottom at zone-boundary point k = (0.5, 0.5, 0), so the electrons' masses may differ from these.", "The gap of these bands, 0.29 eV, is well under HSE06's, 0.90, but HSE06 can overstate the gaps of such compounds, so either may be the nearer.", "The real crystal may be a metal, without these band edges.", "The remaining notes are on the crystal's structure and ground state.", "The magnetic order is undecided, since the lowest states are too close to rank with confidence.", "The gap depends on the order: in r²SCAN and on the same k-points, another state, with opposed spins and no net moment, has a gap that is 0.07 eV wider.", "In r²SCAN, a gap as narrow as this crystal's is often half the real one, or less."]}, "run_times": {"this_property": ["r²SCAN single point with band energies, 5 runs (13 atoms, 144 k-points, spin-polarised): from 30 s (bands at 38 k-points) to 1.7 min (bands at 320 k-points) on 16 vCPUs (AMD EPYC), summing to 6.3 min.", "BoltzTraP2, band interpolation and Boltzmann transport (13 atoms, 6 bands, 353 irreducible k-points): 8 s on 4 vCPUs (AMD EPYC).", "Together these used 1.7 vCPU-hours."]}}